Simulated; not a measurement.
{"formula": "RhPd3Cu12", "space_group": "P4/mmm", "property": "Bader charges", "method": {"name": "r²SCAN, with Bader's analysis of the density", "program": "our DFT code", "known_error": "In our tests on over 100 crystals, our DFT code's and VASP's mean charges of an element differed by 0.01 e in the median, and by about 0.3 e at most, in perchlorates, where our DFT code's match a calculation with all the electrons."}, "notes": ["A Bader charge is not an oxidation state: in a salt it's usually smaller, and in an alloy it also counts how the atoms share the space.", "Our own script averages the atoms' charges, and gives any maximum of the density on a bond between two like atoms of a non-metal or metalloid to those atoms.", "Electrons between the atoms, as in an electride, count as an atom's unless the density has a maximum there."], "values": {"mean_charges_e": {"Rh": -0.39, "Pd": -0.4, "Cu": 0.13}, "mean_basin_volumes_Å3": {"Rh": 15.6, "Pd": 15.6, "Cu": 11.2}}, "structure": {"cell": {"a": 3.66, "c": 14.719}, "sites": [["Rh", "1a", 0, 0, 0], ["Pd", "1b", 0, 0, 0.5], ["Pd", "2g", 0, 0, 0.2495], ["Cu", "1c", 0.5, 0.5, 0], ["Cu", "1d", 0.5, 0.5, 0.5], ["Cu", "2h", 0.5, 0.5, 0.2493], ["Cu", "4i", 0, 0.5, 0.1237], ["Cu", "4i", 0, 0.5, 0.3746]], "relaxed_in": "r²SCAN", "starting_structure": "a calculated one from the Alexandria database"}, "ground_state": {"method": "r²SCAN", "program": "our DFT code", "energy_above_hull_meV_per_atom": 15, "magnetic_order": "none"}, "run_times": {"this_property": ["Our DFT code, r²SCAN single point with Bader charges (16 atoms, 1,014 k-points): 39 s on 16 vCPUs (Intel Xeon)."]}}